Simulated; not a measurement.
{"formula": "HgCo(CO3)2", "space_group": "R-3", "property": "Bader charges", "method": {"name": "r²SCAN+U (U = 2.3 eV on Co), with Bader's analysis of the density", "program": "our DFT code", "known_error": "In our tests on over 100 crystals, our DFT code's and VASP's mean charges of an element differed by 0.01 e in the median, and by about 0.3 e at most, in perchlorates, where our DFT code's match a calculation with all the electrons."}, "notes": ["A Bader charge is not an oxidation state: in a salt it's usually smaller, and in an alloy it also counts how the atoms share the space.", "Our own script averages the atoms' charges, and gives any maximum of the density on a bond between two like atoms of a non-metal or metalloid to those atoms.", "The values leave out spin–orbit coupling.", "The remaining notes are on the crystal's structure and ground state.", "In our tests on oxides, the gap in r²SCAN with a U missed measured ones by 0.5 eV on average, and was about as often too wide as too narrow.", "r²SCAN+U can choose the wrong magnetic order, or give one to a crystal that really has none."], "structure": {"cell": {"a": 4.852, "c": 15.811}, "sites": [["Hg", "3a", 0, 0, 0], ["Co", "3b", 0, 0, 0.5], ["C", "6c", 0, 0, 0.2427], ["O", "18f", 0.0296, 0.2785, 0.2433]], "relaxed_in": "r²SCAN+U (U = 2.3 eV on Co)", "starting_structure": "a calculated one from the Alexandria database"}, "values": {"mean_charges_e": {"Hg": 1.23, "Co": 1.51, "C": 2.37, "O": -1.25}, "mean_basin_volumes_Å3": {"Hg": 17.6, "Co": 9.2, "C": 3.0, "O": 12.4}}, "ground_state": {"method": "r²SCAN+U", "program": "our DFT code", "energy_above_hull_meV_per_atom": 0, "magnetic_order": "antiferromagnetic"}, "run_times": {"this_property": ["Our DFT code, r²SCAN+U single point with Bader charges (20 atoms, 256 k-points, spin-polarised): 85 s on 16 vCPUs (Intel Xeon)."]}}